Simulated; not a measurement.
{"formula": "Ta6Nb5Pt", "space_group": "Immm", "property": "electric field gradients and quadrupole couplings", "method": {"name": "r²SCAN", "program": "dft", "known_error": "These runs use's own PAW data, which differ from the ground state's."}, "notes": ["The gradients are for atoms at rest. Vzz is the tensor's principal value of largest size. A coupling is the size of eQVzz/h, for the isotope's tabulated quadrupole moment Q (Stone, IAEA, INDC(NDS)-0833, 2021). A site's number counts its element's sites in the structure's order.", "Spin–orbit coupling is left out, which can move the gradients at and beside Ta and Pt. In our tests it moved some heavy elements' by next to nothing, and Bi's in Bi₂Se₃ by over half.", "We haven't compared a gradient at Pt with measurement, so the known error doesn't cover it."], "caution": "Some of these results are doubtful; see the notes after them.", "values": {"sites": {"Ta1": {"Vzz_1e21_V_per_m2": -2.01, "asymmetry": 0.91, "isotope": "181Ta", "quadrupole_coupling_size_MHz": 154, "highest_NQR_line_MHz": 30.0}, "Ta2": {"Vzz_1e21_V_per_m2": -1.85, "asymmetry": 0.07, "isotope": "181Ta", "quadrupole_coupling_size_MHz": 142, "highest_NQR_line_MHz": 30.3}, "Nb1": {"Vzz_1e21_V_per_m2": 12.4, "asymmetry": 0.1, "isotope": "93Nb", "quadrupole_coupling_size_MHz": 95.7, "highest_NQR_line_MHz": 15.9}, "Nb2": {"Vzz_1e21_V_per_m2": -0.82, "asymmetry": 0.87, "isotope": "93Nb", "quadrupole_coupling_size_MHz": 6.34, "highest_NQR_line_MHz": 0.99}, "Nb3": {"Vzz_1e21_V_per_m2": -6.5, "asymmetry": 0.31, "isotope": "93Nb", "quadrupole_coupling_size_MHz": 50.3, "highest_NQR_line_MHz": 8.32}, "Pt": {"Vzz_1e21_V_per_m2": 1.65, "asymmetry": 0.12, "Vzz_axis": "along b"}}}, "structure": {"cell": {"a": 4.686, "b": 6.552, "c": 13.8}, "sites": [["Ta", "4g", 0, 0.2483, 0], ["Ta", "8l", 0, 0.2519, 0.3326], ["Nb", "2b", 0, 0.5, 0.5], ["Nb", "4i", 0, 0, 0.1656], ["Nb", "4j", 0.5, 0, 0.3347], ["Pt", "2c", 0.5, 0.5, 0]], "relaxed_in": "r²SCAN", "starting_structure": "a calculated one from the Alexandria database"}, "ground_state": {"method": "r²SCAN", "program": "dft", "energy_above_hull_meV_per_atom": 10, "magnetic_order": "none"}, "notes_on_the_results": {"notes": ["At Pt, a coarser mesh of k-points changes the gradient by 20%.", "By Löwdin's projections in the DFT code, Pt's d orbitals hold 8.74 electrons, and dxy + dx²−y² − (dxz + dyz)/2 − dz² is 0.00, with z along the axis of Vzz. These counts move charge from anions to cations, so they compare only between sites with like neighbours, and to about 0.03 electron. A positive imbalance makes Vzz more positive, but uneven p orbitals, which aren't counted, often outweigh it.", "The gradient at Pt is what is left of large parts that cancel.", "At Ta1, Ta2, Nb1, Nb2 and Nb3, a coarser mesh of k-points may change the gradient by up to a quarter, or by 0.04 × 10²¹ V/m² where it is small.", "Where the asymmetry is near 1, Vzz's sign and axis say little."]}, "run_times": {"this_property": ["r²SCAN single point with electric field gradients (12 atoms, 960 k-points): 3.7 min on 4 vCPUs (Intel Xeon).", "r²SCAN single point with electric field gradients on a coarser k-mesh as a check (12 atoms, 432 k-points): 1.9 min on 4 vCPUs (Intel Xeon).", "r²SCAN single point (12 atoms, 432 k-points): 13 s on 16 vCPUs (AMD EPYC).", "Together these used 26 vCPU-minutes."]}}